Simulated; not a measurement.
{"property": "XPS core-level shifts at a defect", "host": "monoclinic ZrO₂", "formula": "ZrO2", "space_group": "P2_1/c", "defect": "N on a site of O next to an interstitial H", "symbol": "N_O–H_i(0)", "charge": 0, "series": ["Core-level shifts of N in monoclinic ZrO₂", "Core-level shifts of the host's atoms around a guest on a site of O next to an interstitial H in monoclinic ZrO₂"], "method": "Every value is calculated by DFT, and not measured, in the plane-wave PAW program VASP 6.6.1. The cell has 144 sites, on a lattice from r²SCAN in our DFT code, with one mean-value k-point, a cutoff of 410 eV and the PAW files H, N, O and Zr_sv. The start is the lowest state of this charge in an earlier search of many sites, shapes and spins, in r²SCAN and HSE06. Its relaxation is in the meta-GGA r²SCAN, as a closed shell. That state's bonds, charges and core levels are used to choose at most three atoms, within 5.5 Å of the defect. On that structure, r²SCAN, the screened hybrid HSE06 and the GGA PBEsol give each one's binding energy as the difference of two total energies (ΔSCF), without and with a whole core hole. Its electron leaves the cell, the valence electrons relax, and the atoms and the other core electrons are held. The hole has no spin, and there is no spin–orbit coupling. Such an energy holds a constant of the PAW file, so only its shift is given, from a reference in the same supercell. Our own code aligns each cell with the perfect one by its far atoms' core levels, and takes out the potential of a charged defect's images, as Kumagai and Oba's point charges (Phys. Rev. B 89, 195205) in the crystal's calculated static permittivity. Bader charges are from critic2, with the smooth valence density summed in the whole density's basins, so they can differ from all-electron ones. The warm-ups start from neutral atoms' density, which in a charged cell draws a harmless warning from VASP's mixer (BRMIX).", "definitions": "A positive shift is to a higher binding energy. It's that between two peaks of one sample, with one Fermi level, in the limit of few defects. A defect that moves the Fermi level also moves all the peaks together, which isn't counted. A charged defect's own potential is counted, with no screening by free carriers or by a nearby defect of the other sign. The initial-state part is from the Kohn–Sham core level in the ground state, and the screening part is the rest, which is negative where the electrons screen the hole better than at the reference. The final state is the one that an SCF with a closed shell reached, and there are no satellites, widths or intensities. Few atoms lie beside a dilute defect, so a shift doesn't show that its peak could be seen. A small v is a vacancy.", "lab_check": "This method missed its lab check, whose mark was a mean miss of 25%. On 36 shifts of a host's atom with one or two known bonds changed, r²SCAN's mean miss was 0.63 eV, or 56% of the measured shifts' mean size (59% in HSE06 and 52% in PBEsol). Of the 34 that were measured at 0.3 eV or more, it gave 33 the right sign and 1 almost no shift, but it gave the smaller shift of Si–H in silicon the wrong sign. All are lines of O, C, Si, Ge or As, so no metal's line was checked, and none was measured at a lone defect in a bulk crystal. They are of the same bond at a surface, at an interface or in a film, where its strain, screening and charge differ. Our shift was too large in 13 of the 14 where our defect was charged (mostly O–H), and too small in 15 of the 22 where it was neutral. On 6 shifts between two forms of a guest, mostly in heavily doped or implanted samples, r²SCAN's mean miss was 2.55 eV (89%), with every sign right. Most of that miss is from two shifts in SiO₂ between forms of opposite charge, which it made about 2.5 times too large.", "known_error": "In our tests in r²SCAN, a cell about twice as large moved 35 shifts at 16 charged defects by a mean 0.02 eV (1.5% of their mean size) and at most 0.08, and 12 shifts at 6 neutral ones by a mean 0.04 eV (6%) and at most 0.15, at a deep defect in silicon. A cutoff of 600 eV with harder PAW files for the light elements moved 20 shifts by a mean 0.01 eV (0.7%). Like atoms' core levels in the perfect cells differ by up to 0.04 eV, and mostly by under 0.01, so a shift of under 0.1 eV means little. Searching 61 defects again, with three times the random moves, found a lower state at 7 of their 183 stable charges (4%).", "notes": ["H has no core level."], "lines": [{"line": "N 1s", "atom": "N1", "which": "the defect's own N", "neighbours_in_r²SCAN": "1 H at 1.03 Å, 3 Zr at 2.13 to 2.22 Å and 3 O at 2.60 to 2.76 Å", "Bader_charge_in_r²SCAN_e": -1.53, "against": "the line of N_O(-1) in the same crystal", "shift_eV": {"r²SCAN": 1.0, "HSE06": 0.99, "PBEsol": 0.84}, "agreement_between_methods": "The three methods agree on the sign. They span 0.16 eV, or 17% of their mean size.", "parts_in_r²SCAN_eV": {"initial_state": 0.43, "screening": 0.57}, "alignment_and_images_included_in_r²SCAN_eV": 0.16, "reference_sites_in_r²SCAN": [{"neighbours": "4 Zr at 2.11 to 2.19 Å and 4 O at 2.59 to 2.72 Å", "Bader_charge_e": -1.68}]}, {"line": "Zr 3d", "atom": "Zr4", "which": "the Zr whose bonds the defect changes most, or one of several such, which is on or near a site of its own, 2.1 Å from the nearest part of the defect", "neighbours_in_r²SCAN": "6 O at 2.09 to 2.23 Å, 1 N at 2.13 Å and 1 H at 2.39 Å", "Bader_charge_in_r²SCAN_e": 2.62, "against": "the line of Zr in the perfect crystal", "shift_eV": {"r²SCAN": -0.24, "HSE06": -0.26, "PBEsol": -0.23}, "agreement_between_methods": "The three methods agree on the sign. They span 0.03 eV, or 12% of their mean size.", "parts_in_r²SCAN_eV": {"initial_state": -0.17, "screening": -0.07}, "alignment_and_images_included_in_r²SCAN_eV": 0.01, "reference_sites_in_r²SCAN": [{"neighbours": "7 O at 2.05 to 2.27 Å", "Bader_charge_e": 2.66}]}, {"line": "O 1s", "atom": "O9", "which": "of the O at and around the defect, the one with the largest initial-state shift, which is on or near a site of its own, 2.6 Å from the nearest part of the defect", "neighbours_in_r²SCAN": "4 Zr at 2.13 to 2.28 Å and 1 N at 2.60 Å", "Bader_charge_in_r²SCAN_e": -1.36, "against": "the line of O on the same kind of site in the perfect crystal", "shift_eV": {"r²SCAN": -0.14, "HSE06": -0.14, "PBEsol": -0.13}, "shift_from_the_mean_line_of_all_its_sites_eV": {"r²SCAN": 0.09, "HSE06": 0.11, "PBEsol": 0.09}, "agreement_between_methods": "The three methods agree on the sign. They span 0.01 eV, or 7% of their mean size.", "parts_in_r²SCAN_eV": {"initial_state": -0.1, "screening": -0.04}, "alignment_and_images_included_in_r²SCAN_eV": 0.01, "reference_sites_in_r²SCAN": [{"is_this_atom's": true, "share": 0.5, "neighbours": "4 Zr at 2.15 to 2.27 Å", "Bader_charge_e": -1.36, "shift_from_the_mean_eV": 0.22}, {"share": 0.5, "neighbours": "3 Zr at 2.05 to 2.16 Å", "Bader_charge_e": -1.3, "shift_from_the_mean_eV": -0.22}]}], "structure_in_r²SCAN": {"shape": "One N lies on a 3-fold site of O, with 1 H at 1.03 Å, 3 Zr at 2.13 to 2.22 Å and 3 O at 2.60 to 2.76 Å. One H lies between the sites, with 1 N at 1.03 Å, 3 O at 2.14 to 2.49 Å and 2 Zr at 2.39 to 2.51 Å. Those two atoms are 1.03 Å apart. The site of O that holds N is of kind 2 of 2, which has 3 Zr at 2.05 to 2.16 Å in the perfect crystal.", "largest_force_eV_per_Å": 0.02, "triplet_above_the_closed_shell_at_this_structure_and_k_point_eV": 4.07, "nearest_and_most_shifted_atoms": {"columns": "atom, x, y and z (Å from the defect's middle), Bader charge (e), and initial-state shift (eV; N 1s, O 1s and Zr 3d) from its own site in the perfect crystal, or for one of the defect's own atoms from its reference", "rows": ["N1 -0.233 0.366 0.276 -1.53 +0.43", "H2 0.233 -0.366 -0.276 +0.36 –", "Zr3 0.922 2.046 -0.324 +2.63 -0.15", "Zr4 -2.108 -0.632 0.116 +2.62 -0.17", "O5 -0.878 -2.174 -0.578 -1.31 -0.02", "Zr6 0.442 -0.185 2.320 +2.62 -0.15", "O7 1.553 -1.750 1.098 -1.36 +0.00", "O8 1.960 -1.647 -1.525 -1.36 +0.02", "O9 2.061 0.963 1.335 -1.36 -0.10", "O10 -1.313 -1.266 2.056 -1.30 -0.05", "O11 0.179 1.404 -2.290 -1.30 -0.06", "O12 2.478 0.886 -1.310 -1.36 -0.02", "Zr13 1.325 -0.159 -2.959 +2.65 -0.02", "O14 -0.838 3.088 -0.592 -1.30 +0.02", "O15 -0.723 1.357 2.982 -1.30 +0.06", "Zr16 3.129 -0.602 0.112 +2.66 +0.00", "O17 -3.120 0.940 1.324 -1.36 +0.06"]}, "references": {"N_O(-1)": "One N lies on a 4-fold site of O, with 4 Zr at 2.11 to 2.19 Å and 4 O at 2.59 to 2.72 Å. The site of O that holds N is of kind 1 of 2, which has 4 Zr at 2.15 to 2.27 Å in the perfect crystal."}, "primitive_cell_Å": ["5.1534 0.0000 -0.0098", "0.0000 5.2249 0.0000", "-0.8617 0.0000 5.2606"], "supercell_matrix": [[-1, -2, -1], [1, -2, 1], [-2, 1, 1]], "nearest_image_Å": 12.5}, "run_times": ["r²SCAN relaxation in VASP, with core levels and a triplet's single point, 2 runs (144 to 145 atoms): 720 to 1,148 s each on 16 vCPUs (Intel Xeon).", "r²SCAN relaxation of the perfect cell in VASP, with core levels and Bader charges (144 atoms): 405 s on 16 vCPUs (AMD EPYC).", "r²SCAN single point in VASP, and its Bader charges in critic2, 3 runs (144 to 145 atoms): 177 to 312 s each on 16 vCPUs (AMD EPYC, Intel Xeon).", "r²SCAN single points without a core hole and with each, in VASP, from a semilocal warm-up, 4 runs (144 to 145 atoms): 501 to 910 s each on 16 vCPUs (AMD EPYC, Intel Xeon).", "HSE06 single point without a core hole, in VASP, from a semilocal warm-up, 3 runs (144 to 145 atoms): 998 to 1,479 s each on 16 vCPUs (AMD EPYC).", "HSE06 single point with a core hole, in VASP, from a semilocal warm-up, 7 runs (144 to 145 atoms): 850 to 1,271 s each on 16 vCPUs (AMD EPYC, Intel Xeon).", "PBEsol single points without a core hole and with each, in VASP, from a semilocal warm-up, 4 runs (144 to 145 atoms): 239 to 862 s each on 16 vCPUs (AMD EPYC).", "PBEsol single point without a core hole, in VASP, from a semilocal warm-up (144 atoms): 140 s on 16 vCPUs (AMD EPYC)."]}